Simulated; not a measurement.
{"formula": "La4Sb3Te", "space_group": "I4/mmm", "property": "relaxed structure and formation energy", "method": {"name": "r²SCAN+rVV10", "program": "dft", "known_error": "On compounds with a large volume per atom in our tests, it missed measured formation enthalpies by 0.06 eV per atom and volumes by 1.7% on average. Its competing phases and elements may have used one too. Put on one zero, their energies agreed within 0.13 meV per atom in nine of ten, but about one magnetic run in fifty ended in another state."}, "notes": ["A learned potential took the relaxation's first steps, and DFT finished it. No distortion of lower symmetry was looked for, except any that an order of spins or orbitals brings, so the crystal may be unstable against one.", "The values with spin–orbit coupling rest on a further run, with no atom moved. All the others leave it out.", "The hull is built from a list of measured and predicted phases of these elements, in the same method. Most of those were relaxed by a learned potential and then loosely by DFT, which in a few left the potential's cell as it was.", "The states at the Fermi level are averaged over about 0.1 eV.", "A label such as La1 counts that element's sites, in the structure's order.", "The formation energy is relative to double hcp La, rhombohedral Sb and trigonal Te."], "values": {"formation_energy_eV_per_atom": -1.64, "energy_above_hull_meV_per_atom": 0, "cohesive_energy_eV_per_atom": 5.12, "band_gap_eV": 0.0, "states_at_fermi_level_per_eV_per_atom": 0.29, "unenhanced_sommerfeld_coefficient_mJ_per_K2_per_mol_of_atoms": 0.67, "density_g_per_cm3": 6.31, "volume_Å3_per_atom": 34.5, "magnetic_order": "none", "formation_energy_with_spin_orbit_eV_per_atom": -1.642, "band_gap_with_spin_orbit_eV": 0.0, "states_at_fermi_level_with_spin_orbit_per_eV_per_atom": 0.29, "dimensions_of_bonding": 3, "is_polar": false, "nearest_neighbours_Å": {"La–Sb": 3.21, "La–Te": 3.26}, "neighbours": {"La1": "4 Sb (2 at 3.25 and 2 at 3.26 Å) and 2 Te at 3.26 Å", "La2": "5 Sb (1 at 3.21 and 4 at 3.26 Å) and 1 Te at 3.30 Å", "Sb1": "6 La (2 at 3.21 and 4 at 3.26 Å) [octahedron]", "Sb2": "6 La (2 at 3.25 and 4 at 3.26 Å) [octahedron]", "Te": "6 La (4 at 3.26 and 2 at 3.30 Å) [TeLa₆ octahedron]"}, "lowest_mixture_of_other_formulas": [{"formula": "La3Sb2Te", "space_group": "Immm", "share_of_atoms": 0.5, "formation_energy_eV_per_atom": -1.672, "structure_is_from": "Alexandria"}, {"formula": "La6Sb5Te", "space_group": "C2/m", "share_of_atoms": 0.5, "formation_energy_eV_per_atom": -1.609, "structure_is_from": "Alexandria"}], "energy_above_that_mixture_meV_per_atom": 0}, "structure": {"cell": {"a": 6.511, "c": 13.018}, "sites": [["La", "4c", 0, 0.5, 0], ["La", "4e", 0, 0, 0.2466], ["Sb", "2a", 0, 0, 0], ["Sb", "4d", 0, 0.5, 0.25], ["Te", "2b", 0, 0, 0.5]], "relaxed_in": "r²SCAN+rVV10", "before_relaxation": {"source": "a calculated one from the Alexandria database", "space_group": "I4/mmm", "cell": {"a": 6.525, "c": 13.055}, "sites": [["La", "4c", 0, 0.5, 0], ["La", "4e", 0, 0, 0.2469], ["Sb", "2a", 0, 0, 0], ["Sb", "4d", 0, 0.5, 0.25], ["Te", "2b", 0, 0, 0.5]]}}, "notes_on_the_results": {"notes": ["Another structure of this formula, one built by analogy with a form of La₄Sb₃Se, in space group P2/c, is level with the crystal, and has nearly the same volume.", "The relaxed crystal is itself among the listed phases, one from Alexandria.", "No lower state came from starting with parallel spins."]}, "run_times": {"relaxation_and_ground_state": ["The learned potential PET-MAD, first guess at the structure, which DFT may not use (8 atoms): 16 s on 4 vCPUs (AMD EPYC).", "r²SCAN+rVV10 single point, 5 runs (8 atoms): from 11 s (147 k-points, light settings) to 19 s (392 k-points) on 4 vCPUs (AMD EPYC), summing to 73 s.", "r²SCAN+rVV10 relaxation, 2 runs (8 atoms, 4 steps): 10 s (147 k-points) and 19 s (392 k-points) on 16 vCPUs (AMD EPYC).", "r²SCAN+rVV10 single point with band energies (8 atoms, 200 k-points, bands at 90 k-points): 12 s on 16 vCPUs (AMD EPYC).", "r²SCAN+rVV10 single point with density of states (8 atoms, 75 k-points, 600-point k-mesh for the density of states): 19 s on 4 vCPUs (AMD EPYC).", "r²SCAN+rVV10+SOC single point with density of states (8 atoms, 75 k-points, 600-point k-mesh for the density of states): 22 s on 16 vCPUs (AMD EPYC).", "Together these used 24 vCPU-minutes."]}}